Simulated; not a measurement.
{"formula": "Tl4U3PuSe8", "space_group": "R-3m", "property": "magnetic ground state among collinear orders", "method": {"name": "r²SCAN+rVV10", "program": "dft", "known_error": "On compounds of Ce, Yb and the actinides in our tests, it told rightly whether a magnet has a net moment or is an antiferromagnet in 29 of 41, and gave moments to 30 of 43 that have no magnetic order."}, "notes": ["The moments are spins alone, and a site's is that within a sphere whose radius is about 0.4 of its atom's shortest bond.", "A label such as Se1 counts that element's sites, in the structure's order.", "The values with spin–orbit coupling rest on a further run, with no atom moved and the spins started along c. All the others leave it out. A small change in an actinide's spin doesn't show that the coupling matters little.", "The polarisation is averaged over about 0.1 eV.", "A partly filled 5f shell has several states in r²SCAN, and a calculation can end in one that is up to 0.1 eV per atom above the lowest, with another gap and another ranking of the magnetic orders.", "The moments on uranium and plutonium are the spins alone, without the orbital moment, which opposes the spin and is usually as large or larger. The real moments on uranium and plutonium, and their order, may be quite different, or they may vanish. With five 5f electrons plutonium's real moment is about 1 μB at most, and with six it is zero, so a larger spin here doesn't mean a larger real moment.", "The fillings of the 5f orbitals in these states weren't compared, so some of the difference between them may not be a coupling of the spins.", "r²SCAN+rVV10 can give a metal moments that are too large, or that the real one lacks, and can choose the wrong order."], "caution": "Some of these results are doubtful; see the notes after them.", "values": {"magnetic_order": "ferromagnetic", "kind_of_order_is_decided_in_this_method": false, "net_moment_μB_per_formula_unit": 14.0, "magnetisation_T": 0.34, "site_moments_μB": {"U": 2.59, "Pu": 4.99, "Se1": -0.04, "Se2": -0.05}, "spin_polarisation_at_fermi_level_percent": 100, "whole_band_gap_of_the_insulating_spin_eV": 2.18, "with_spin_orbit": {"sizes_of_spin_moments_μB": {"U": 2.42, "Pu": 4.76}, "net_spin_moment_μB_per_formula_unit": 7.75}, "without_it_on_the_same_k_points": {"sizes_of_spin_moments_μB": {"U": 2.6, "Pu": 4.99}, "net_spin_moment_μB_per_formula_unit": 14.0}, "list_of_orders_from_another_structure_or_filling": [{"order": "spins opposed in none of the U–U pairs at 4.25 Å, none of the Pu–U pairs at 4.25 Å, none of the U–U pairs at 4.26 Å and all at 8.05 Å", "energy_meV_per_magnetic_atom": -18.1}, {"order": "parallel spins", "energy_meV_per_magnetic_atom": 0}, {"order": "spins opposed in none of the U–U pairs at 4.25 Å, all of the Pu–U pairs at 4.25 Å, all of the U–U pairs at 4.26 Å and none at 8.05 Å", "energy_meV_per_magnetic_atom": 20}, {"order": "spins opposed in all of the U–U pairs at 4.25 Å, none of the Pu–U pairs at 4.25 Å, half of the U–U pairs at 4.26 Å and all at 8.05 Å", "energy_meV_per_magnetic_atom": 22}, {"order": "Pu opposed to U (spins opposed in none of the U–U pairs at 4.25 Å, all of the Pu–U pairs at 4.25 Å, none of the U–U pairs at 4.26 Å and none at 8.05 Å)", "energy_meV_per_magnetic_atom": 31}]}, "structure": {"cell": {"a": 8.49, "c": 23.06}, "sites": [["Tl", "3a", 0, 0, 0], ["Tl", "9e", 0.5, 0, 0], ["U", "9d", 0.5, 0, 0.5], ["Pu", "3b", 0, 0, 0.5], ["Se", "6c", 0, 0, 0.2374], ["Se", "18h", 0.1659, 0.8341, 0.0966]], "relaxed_in": "r²SCAN+rVV10", "starting_structure": "a calculated one from the Alexandria database"}, "ground_state": {"method": "r²SCAN+rVV10", "program": "dft", "energy_above_hull_meV_per_atom": 4}, "notes_on_the_results": {"notes": ["Opposed spins lay about as low or lower in the rougher runs, and that order may not have been relaxed in the structure by which parallel spins then gained, so the kind of order isn't decided.", "By their coarse meshes of k-points, the list's energies can be several meV off.", "The runs in the list of orders had another structure, spin state or filling of the orbitals than the ground state, so their energies don't measure the coupling of its spins.", "This is the lowest state found from 18 collinear starts. The list's distances and energies, per U or Pu atom, are from rougher runs with fewer k-points, on one structure close to the final one. With the two compared states relaxed and with the full k-points, the best other state (spins opposed in none of the U–U pairs at 4.25 Å, all of Pu–U at 4.25 Å, all of U–U at 4.26 Å and none at 8.05 Å) lies 26 meV per U or Pu atom higher. The list leaves out further states, from +34 up.", "Parallel spins gain 27 meV per U or Pu atom on leaving the crystal's symmetry, under which the electrons share a degenerate level's orbitals equally. That comes from filling some of those orbitals rather than others, together with the distortion, and mostly from the filling if the atoms hardly move.", "Spin–orbit coupling, which the search of orders leaves out, splits an f shell's levels by itself, so the real crystal may gain nothing by distorting.", "A distortion to a lower symmetry strains the crystal by up to 0.3%, which is averaged out in the structure that is given.", "It is a half-metal, with its gap in the minority spin. r²SCAN puts the filled 5f levels of uranium and plutonium too high and the empty ones too low, which can close a gap, and then makes its magnetic order and spin polarisation unreliable."]}}